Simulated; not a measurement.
{"property": "adsorption energy", "adsorbate": "O2", "adsorbate_name": "oxygen", "adsorbate_formula": "O2", "surface": "α-quartz SiO₂(10-10) with 7.6 vicinal silanols per nm²", "series": ["Adsorption of oxidants on α-quartz SiO₂(10-10) with 7.6 vicinal silanols per nm², changing the oxidant", "Adsorption of O2 on hydroxylated SiO₂, changing its form and face"], "definition": "The energy of the slab with one adsorbate, less those of the relaxed clean slab and the free adsorbate, so that a negative one means binding. It has no zero-point, thermal or spin–orbit term.", "method": "Plane-wave PAW DFT, with a dipole correction and Gaussian smearing of 0.01 eV, extrapolated to none. r²SCAN+rVV10 relaxed the slabs at a cutoff of 570 eV with the Γ point. rev-vdW-DF2, RPBE-D3, HSE06-D3 and ωB97M-V are self-consistent single points on those structures, at 510 eV (570 for ωB97M-V). D3 is the dftd3 library's, with zero damping for RPBE and Becke–Johnson damping for HSE06. The free adsorbate is in a box, at Γ. The DFT code's cutoffs are the middle of a smooth edge, and its single points have its search for lower electronic states. Its runs with the adsorbate are spin-polarised, with a free moment.", "slab": "The slab was cut from the bulk crystal, with six planes of Si. Its lowest layers are held at the bulk's places, and their cut bonds are capped with OH. Its top was annealed with the learned potential PET-MAD-S 1.6, and r²SCAN+rVV10 then chose among several forms. Its cell has 30 Si, 70 O and 20 H, and one adsorbate on one side, which is 0.76 per nm².", "search": "The learned potential PET-MAD with D3 proposed poses from 80 starts and 24 further moves. DFT took a few steps in 21 trials, starting with 0 or 2 unpaired electrons, and went on to relax 6. The search was for the whole molecule, and didn't look for its reactions, whose products may lie much lower. Starts were put in contact, so a barrier may lie between the gas and a structure here.", "known_errors": "Against 14 measured energies of small molecules on hydroxylated silica, r²SCAN+rVV10 failed our check. It missed them by 0.51 eV on average (95% of their mean), mostly binding too strongly, and changes between like cases by 0.30 eV (326%). The other methods' errors in the energies were 83% in rev-vdW-DF2, 78% in RPBE-D3, 101% in HSE06-D3 and 93% in ωB97M-V. All but one of those cases set a powder against the best site of a small patch of glass, which has deep hollows and strained Si. They leave out additions across a Si–O bond, by a rule made after the first results. On quartz, the one crystal, r²SCAN+rVV10's error was 5%. None of those adsorbates was a radical or a reactive fragment. In 76 adsorptions of molecules on silicon and, less often, its oxide and nitride, mostly weak ones, the mean differences from our values corrected to CCSD(T) were 8% (0.05 eV) for r²SCAN+rVV10, 10% for rev-vdW-DF2, 12% for ωB97M-V, 15% for RPBE-D3 and 17% for HSE06-D3. In 70 random cases, two searches that were at least as thorough as this one differed by over 0.05 eV in five (by up to 1.2 eV, or about 50%), and in a sixth only one of them found a minimum with the molecule whole. So a lower structure is missed in a few per cent or more. In 25 cases, 1.3 to 2 times the area moved the energy by 0.02 eV on average (1%), and 0.19 at most. In 27 cases on nine crystalline faces, a slab half as thick again moved it by 0.01 eV on average (1%) and 0.08 at most, but on rutile TiO₂(110) the thickness moved it by up to 0.3 eV (12%).", "adsorption_energy_eV": {"r²SCAN+rVV10": -0.14, "rev-vdW-DF2": -0.09, "RPBE-D3": -0.09, "HSE06-D3": -0.09, "ωB97M-V": -0.13}, "agreement": "The 5 functionals agree on the sign. They span 0.05 eV, or 36% of r²SCAN+rVV10's value.", "in_r²SCAN+rVV10": {"geometry": {"about": "A bond here is a distance within 0.4 Å of the sum of two covalent radii, or 0.3 Å with H.", "binding": "No atom of it is within bonding distance of the surface, and it has no ordinary hydrogen bond.", "pair_that_comes_nearest_to_a_bond_ang": {"adsorbate O to surface H": 2.62}, "height_of_its_lowest_O_over_the_outermost_O_ang": 1.7, "its_most_changed_bonds_free_and_adsorbed_ang": {"O–O": [[1.205, 1.205]]}, "largest_move_in_the_slab_but_for_H_ang": {"O": 0.01}, "shortest_distance_to_its_periodic_images_ang": 10.12}, "parts_of_the_energy_eV": {"straining_the_slab": 0.0, "straining_the_adsorbate": 0.0, "joining_the_two_in_those_shapes": -0.14}, "rVV10's_term_within_the_whole_eV": -0.09, "bader_charges_e": {"net_on_the_adsorbate's_atoms": -0.01}, "dipole_of_the_free_adsorbate_debye": 0.0, "shift_of_the_vacuum_level_on_adsorption_eV": -0.03, "moments_muB": {"free_adsorbate": 2.0, "clean_slab": 0.0, "slab_with_the_adsorbate": 2.0, "of_which_on_the_adsorbate_by_hirshfeld": 1.98}, "vibrations": {"about": "Harmonic and unscaled. The slab is fixed. Modes against the surface are rough, and those under 100 cm⁻¹ aren't listed.", "free_per_cm": [1627], "adsorbed_per_cm": [1623], "change_of_zero_point_energy_on_adsorption_eV": 0.02}, "other_relaxed_structures": [{"binding": "It has become HO3 (with OH from the slab, bonded to the surface's Si). Within the slab 1 Si–O bond opened.", "moment_muB": 0.0, "energy_from_the_same_zero_eV": 1.73}], "structure": {"about": "In Å, from the slab's nearest atom, with z along the outward normal.", "cell_ang": [[11.121, 0.0, 0.0], [0.937, 11.766, 0.0], [0.0, 0.0, 26.0]], "adsorbate": ["O 0.47 2.21 2.19", "O -0.55 2.02 1.58"], "nearest_atoms_of_the_slab": ["H 0.00 0.00 0.00", "H -2.63 0.71 0.03", "O 0.40 4.55 0.01", "O 0.93 -0.07 -0.27", "O -2.21 -0.17 0.02", "O 1.30 2.44 -1.10", "O -3.33 2.28 -0.26", "O -1.19 2.98 -1.60", "Si 0.27 3.65 -1.32", "H -0.03 5.43 0.02", "Si 1.49 0.88 -1.47"]}}, "orbital_levels_from_the_vacuum_eV": {"about": "A thin slab's edges differ from a thick crystal's, and may be those of either face. An empty level within 1.2 eV of the vacuum is left out.", "r²SCAN+rVV10": {"clean_slab_over_the_whole_zone": {"highest_filled": -8.49, "lowest_empty": -2.05}, "free_adsorbate": {"highest_filled": -7.38, "lowest_empty": -3.94}, "with_the_adsorbate_on_the_mesh": {"highest_filled": -7.55, "lowest_empty": -4.19, "shares_of_those_on_the_adsorbate": [0.99, 0.98]}}, "HSE06": {"clean_slab_over_the_whole_zone": {"highest_filled": -9.4, "lowest_empty": -1.85}, "free_adsorbate": {"highest_filled": -8.58, "lowest_empty": -3.29}, "with_the_adsorbate_on_the_mesh": {"highest_filled": -8.7, "lowest_empty": -3.47, "shares_of_those_on_the_adsorbate": [0.98, 0.98]}}}, "runs_below": "They are those on the slab with its adsorbate, and any that ran out of memory. The references' had like inputs, and are left out with their warnings. The first steps were stopped after six on purpose, which the DFT code can call a failure.", "run_times": ["search for poses with the learned potential PET-MAD-S 1.6.0 and D3 (122 atoms): 1,289 s on 16 vCPUs (AMD EPYC).", "r²SCAN+rVV10 first steps from several poses in the DFT code, 5 runs (122 atoms): 261 to 658 s each on 8 vCPUs (AMD EPYC, Intel Xeon).", "r²SCAN+rVV10 relaxation, 6 runs (122 atoms): 46 to 411 s each on 8 vCPUs (AMD EPYC, Intel Xeon).", "r²SCAN+rVV10 forces at displaced structures, for vibrations, in the DFT code (122 atoms): 995 s on 8 vCPUs (Intel Xeon).", "r²SCAN+rVV10 single point, 3 runs (122 atoms): 129 to 490 s each on 8 vCPUs (Intel Xeon).", "rev-vdW-DF2 and RPBE single points (122 atoms): 417 s on 8 vCPUs (Intel Xeon).", "HSE06 single point (122 atoms): 995 s on 8 vCPUs (Intel Xeon).", "run in the DFT code that needed more memory: 823 s on 8 vCPUs (Intel Xeon).", "ωB97M-V single point (122 atoms): 1,554 s on 16 vCPUs (AMD EPYC)."]}